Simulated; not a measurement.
{"material": "amorphous Si₅₈B₄₂ oxynitride with 47% N", "nominal_atomic_percent": {"B": 17.15, "N": 27.81, "O": 31.36, "Si": 23.68}, "how_its_cells_were_made": "The learned potential PET-MAD-S 1.6 cooled 6 melts of about 100 atoms (starting temperature 4000 to 4300 K) at 110 to 120 K/ps, with its pressure corrected to DFT's, to 45% of their starting temperature, and then to 300 K in a few ps. VASP, in r²SCAN+rVV10 without spin, then relaxed each glass's atoms and volume at 0 K. Springs kept the hot anions from pairing. So fast a quench leaves more disorder than a real glass has, and the composition may really crystallise or unmix.", "caution": "Some of these results are doubtful; see the notes after them.", "cell": "Number 4 of 6. One cell's values scatter about the glass's.", "atoms_in_the_cell": {"B": 17, "N": 27, "O": 31, "Si": 23}, "structure": {"method": "A learned potential's quench, last relaxed in r²SCAN+rVV10 by our DFT code.", "cubic_cell_side_angstrom": 10.571, "positions_angstrom": {"B": [[5.19, 9.23, 6.48], [6.9, 6.1, 3.19], [8.59, 1.64, 3.49], [7.4, 3.6, 10.55], [5.79, 2.81, 5.34], [7.95, 2.4, 8.32], [5.42, 6.48, 6.68], [5.8, 4.91, 4.74], [1.82, 3.73, 5.22], [7.5, 7.92, 3.23], [2.12, 6.87, 1.41], [4.41, 1.64, 4.88], [1.49, 2.97, 2.74], [0.8, 4.92, 8.72], [10.17, 3.74, 3.84], [8.28, 6.38, 5.28], [3.59, 1.89, 9.84]], "N": [[6.57, 0.05, 0.78], [6.56, 3.95, 5.56], [1.35, 6.67, 2.61], [4.94, 5.79, 5.42], [9.72, 6.25, 0.9], [4.88, 7.82, 6.5], [8.82, 9.58, 6.05], [1.07, 3.47, 4.1], [8.66, 8.83, 0.9], [6.29, 5.82, 7.65], [7.54, 6.93, 4.29], [10.52, 5.89, 8.75], [7.15, 7.02, 2.11], [3.68, 2.09, 8.39], [1.19, 3.88, 1.64], [5.19, 1.76, 6.1], [8.7, 1.1, 2.15], [2.12, 9.26, 3.31], [8.73, 5.6, 6.2], [2.55, 3.98, 6.28], [7.61, 2.26, 9.79], [7.6, 9.32, 3.31], [1.65, 3.9, 9.01], [4.04, 10.32, 2.25], [4.74, 1.49, 0.02], [0.21, 8.47, 9.81], [3.27, 7.67, 1.22]], "O": [[8.28, 9.48, 8.81], [6.08, 5.07, 3.37], [4.96, 6.74, 9.82], [2.7, 7.79, 9.01], [1.31, 1.94, 7.16], [9.47, 0.46, 10.48], [0.57, 8.2, 7.17], [4.32, 10.1, 7.07], [6.24, 9.74, 5.72], [9.85, 4.94, 3.27], [8.12, 1.37, 7.46], [10.22, 0.18, 7.99], [10.54, 8.05, 4.59], [1.9, 1.64, 2.61], [7.82, 1.03, 4.48], [3.34, 0.86, 4.63], [2.41, 2.0, 10.54], [2.47, 7.21, 5.03], [5.04, 2.61, 4.1], [8.0, 3.67, 7.91], [6.52, 4.55, 10.13], [8.2, 3.47, 1.05], [10.31, 2.68, 10.46], [9.29, 2.74, 3.92], [4.54, 7.95, 3.66], [1.59, 6.23, 0.3], [0.86, 10.31, 5.76], [4.46, 9.38, 10.29], [1.99, 10.12, 8.26], [7.6, 6.86, 9.94], [6.01, 0.63, 8.52]], "Si": [[0.16, 6.75, 10.16], [9.38, 9.47, 10.07], [2.4, 3.04, 7.67], [6.34, 6.01, 9.37], [1.26, 3.14, 0.01], [1.05, 0.4, 7.24], [4.84, 10.55, 0.82], [2.7, 0.34, 3.22], [0.23, 5.44, 2.03], [1.42, 7.8, 3.91], [3.59, 8.7, 2.55], [4.09, 7.22, 5.06], [10.45, 8.99, 5.91], [9.02, 1.93, 0.58], [8.71, 10.42, 7.56], [7.6, 10.04, 4.89], [6.32, 1.12, 10.02], [7.91, 10.13, 1.77], [7.44, 4.74, 6.84], [1.38, 8.63, 8.54], [4.77, 1.03, 7.55], [8.25, 7.16, 0.84], [3.86, 7.88, 10.16]]}}, "density": {"method": "The volume that VASP's r²SCAN+rVV10 gave after the learned potential's quench.", "known_error": "It was 4% from the measured density (root mean square) in 45 oxide glasses and dense films.", "g_per_cm3": 2.4}, "thermal_conductivity": {"method": "Calculated by the harmonic theory of Allen and Feldman, in r²SCAN+rVV10 without spin, by our plane-wave PAW DFT code. That relaxed the cell's atoms again at its volume, to 0.003 eV/Å, and found its force constants by perturbation theory, at 500 eV and Γ. They were interpolated to 4×4×4 wavevectors, with the long-ranged forces of the Born charges. A mode's diffusivity sums its couplings to the others by the heat flux, and we gave that sum's delta function a Gaussian's standard deviation of 1.9 meV, which is four spacings of the lower half of the modes. The modes have Bose–Einstein statistics, and the structure is frozen at every temperature. Anharmonicity, the long free paths of sound waves, any electrons' heat and a film's interfaces are left out.", "known_error": "It usually reads low, and it failed its check on films. For about 55 bulk oxide glasses at room temperature, it gave a median 0.8 of the measured value, and 0.65 to 1.1 for eight in ten. About a quarter of those were measured as diffusivities, which we multiplied by our own heat capacities. For 19 oxide and nitride films the median was 0.8 too, but that range was 0.5 to 1.6, and it predicted the changes between one laboratory's films no better than assuming none. In–Zn and In–Ga–Zn oxides read 0.45 to 0.75, and no oxide of Hf or Zr could be checked. Other temperatures are nearly unchecked, and the cold values can be much lower still, as Si₃N₄'s was at 100 K.", "at_300_k_w_per_m_k": 0.837, "along_x_y_and_z_at_300_k_w_per_m_k": [0.751, 0.865, 0.895], "by_temperature_w_per_m_k": {"100 K": 0.348, "150 K": 0.521, "200 K": 0.654, "250 K": 0.757, "300 K": 0.837, "400 K": 0.95, "500 K": 1.02, "600 K": 1.07}}, "dielectric_response": {"method": "Perturbation theory in r²SCAN+rVV10 by our DFT code, on a shifted 2×2×2 mesh, with the ions' part from the harmonic modes at Γ. One soft mode can dominate that part in a cell.", "known_error": "These weren't themselves checked against measurements. In 356 oxide cells both constants were a median 2% above those of a method in VASP, whose static constant erred by about 25% against measured oxides. That one was 1.6 to 1.8 times too high for five of nine films with much La or Zr, and only 0.4 to 0.6 of the four highest measured constants, those of Nb₂O₅, SrTa₂O₆, LaLuO₃ and a bismuth borate.", "electronic_dielectric_constant": 2.86, "static_dielectric_constant": 5.11, "mean_born_charges_e": {"B": 2.0, "N": -2.02, "O": -1.77, "Si": 3.27}}, "notes_on_the_results": {"caution": ["In this cell, as last relaxed in r²SCAN+rVV10 by our DFT code, boron has only two neighbours within 2 Å at 3 of 17 sites. The learned potential's fast quench often leaves such atoms, which a real glass needn't have. In r²SCAN+rVV10, cells with them typically have a harmonic mode at 1,800 to 2,100 cm⁻¹, which cells without them lack."]}, "run_times": ["r²SCAN+rVV10 relaxation, perturbation theory with a field and Allen–Feldman sums in our DFT code (98 atoms): 322 s on 16 vCPUs (AMD EPYC)."]}